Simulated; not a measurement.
{"formula": "GeTeSe", "space_group": "P1", "property": "electronic permittivity and Born charges", "method": {"name": "HSE06 perturbation theory, with the ions held, on the structure from r²SCAN+rVV10", "program": "dft", "known_error": "In our tests of HSE06 on 19 crystals without moments, the electronic permittivity was typically 2% from the measured one, and at worst 35% too low."}, "notes": ["The structure's stability wasn't tested in HSE06.", "The values leave out spin–orbit coupling."], "caution": "Some of these results are doubtful; see the notes after them.", "values": {"electronic_permittivity": null, "refractive_index": null, "principal_refractive_indices": null, "birefringence": null, "reflectance_below_the_gap": null, "electronic_polarisability_Å3_per_formula_unit": null, "electronic_permittivity_tensor": null, "born_charges_e": null}, "structure": {"cell": {"a": 3.849, "b": 6.477, "c": 7.692, "alpha": 97.2, "beta": 102.47, "gamma": 90.5}, "sites": [["Ge", "1a", 0, 0, 0], ["Ge", "1a", 0.1528, 0.5751, 0.292], ["Te", "1a", 0.0392, 0.1877, 0.3216], ["Te", "1a", 0.4128, 0.1046, 0.8005], ["Se", "1a", 0.02, 0.6314, 0.9882], ["Se", "1a", 0.7349, 0.7234, 0.4626]], "relaxed_in": "r²SCAN+rVV10", "starting_structure": "a calculated one from the Alexandria database"}, "ground_state": {"method": "r²SCAN+rVV10", "program": "dft", "energy_above_hull_meV_per_atom": 72, "magnetic_order": "none"}, "notes_on_the_results": {"notes": ["Those differ slightly, which adds to the error of any difference between the runs, and can by itself fail a check.", "The numbers that follow are only as calculated, and are too unsure to count as results. The response to a field didn't converge with the k-points of our usual mesh, and no finer one was run.", "Electronic permittivity ε∞, with the ions held: principal values of 7.23, 8.34 and 8.73, with a mean of 8.10. Well below the gap and above the vibrations, the mean gives a refractive index of 2.846, and the birefringence is 0.264. Light that passes straight through the layers has indices of 2.874 and 2.947, which differ by 0.072.", "Born charges in e, as means over directions: Ge1 +2.43 (principal values +1.90, +2.55 and +2.84), Ge2 +2.47 (principal values +1.44, +2.62 and +3.36), Te1 −0.80 (principal values −1.72, −0.53 and −0.15), Te2 −1.36 (principal values −2.36, −0.91 and −0.82), Se1 −1.27 (principal values −2.39, −0.92 and −0.52), Se2 −1.47 (principal values −2.73, −1.45 and −0.24).", "Where the gap without exact exchange is narrow or closed, as it is here, HSE06's electronic permittivity can be far off.", "The remaining notes are on the crystal's structure and ground state.", "In r²SCAN+rVV10, a gap as narrow as this crystal's is often half the real one, or less."]}, "run_times": {"this_property": ["HSE06 single point (6 atoms, 54 k-points): 33 s on 16 vCPUs (Intel Xeon).", "HSE06 DFPT permittivity and Born charges with their ground state (6 atoms, 54 k-points): 14 min on 16 vCPUs (Intel Xeon).", "r²SCAN DFPT permittivity and Born charges with their ground state (6 atoms, 54 k-points): 44 s on 16 vCPUs (AMD EPYC).", "r²SCAN DFPT permittivity and Born charges with their ground state (6 atoms, 224 k-points, further k-points of its own for the field's response): 3.2 min on 16 vCPUs (Intel Xeon).", "Together these used 5.0 vCPU-hours."]}}